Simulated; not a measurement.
{"formula": "CaMn2Al9", "space_group": "P6/mmm", "property": "magnetic ground state among collinear orders", "method": {"name": "r²SCAN", "program": "dft", "known_error": "On metals of V to Ni other than oxides and halides in our tests, it told rightly whether a magnet has a net moment or is an antiferromagnet in 82 of 96, made strong magnets' net moments 14% too large on average, and gave moments to 13 of 22 that have no magnetic order. Its competing phases and elements may have used any of our builds. Put on one zero, their energies agreed within 0.13 meV per atom in nine of ten, but about one magnetic run in fifty ended in another state."}, "notes": ["The moments are spins alone, and a site's is that within a sphere whose radius is about 0.4 of its atom's shortest bond.", "A label such as Al1 counts that element's sites, in the structure's order.", "Plain r²SCAN's moments in the antiferromagnetic metals that we tested were about right where the measured ones are large, but 1 to 2 μB too high where those are about 2 μB or less. Plain r²SCAN also gives moments, small or large, to many metals that have no magnetic order."], "caution": "Some of these results are doubtful; see the notes after them.", "values": {"magnetic_order": "antiferromagnetic", "kind_of_order_is_decided_in_this_method": true, "net_moment_μB_per_formula_unit": 0.0, "site_moments_μB": {"Mn": [2.5, -2.5], "Al1": [0.04, -0.04, 0.0], "Al2": [0.04, -0.04, 0.0]}, "list_of_orders": [{"order": "the ground state's order (spins opposed in none of the Mn–Mn pairs at 3.03 Å and 2/3 at 5.00 Å)", "energy_meV_per_magnetic_atom": -54}, {"order": "spins opposed in none of the Mn–Mn pairs at 3.03 Å and 1/3 at 5.00 Å", "energy_meV_per_magnetic_atom": -53}, {"order": "parallel spins", "energy_meV_per_magnetic_atom": 0}, {"order": "spins opposed in half of the Mn–Mn pairs at 3.03 Å and all at 5.00 Å", "energy_meV_per_magnetic_atom": 7.3}, {"order": "spins opposed in all of the Mn–Mn pairs at 3.03 Å and none at 5.00 Å", "energy_meV_per_magnetic_atom": 74}]}, "structure": {"cell": {"a": 8.678, "c": 3.036}, "sites": [["Ca", "1a", 0, 0, 0], ["Mn", "2c", "1/3", "2/3", 0], ["Al", "3f", 0.5, 0, 0], ["Al", "6m", 0.1902, 0.3804, 0.5]], "relaxed_in": "r²SCAN", "starting_structure": "a calculated one from the Alexandria database"}, "ground_state": {"method": "r²SCAN", "program": "dft", "energy_above_hull_meV_per_atom": 88}, "notes_on_the_results": {"notes": ["By their coarse meshes of k-points, the list's energies can be several meV off.", "Another structure of this formula, one built by analogy with a form of CaCo₂Al₉, in space group P6/mmm too, with much the same sites but 9% larger in volume, lies 7 meV per atom below the crystal.", "Spins are parallel out to 3.04 Å, and opposed in 2/3 of the Mn–Mn pairs at 5.01 Å and in 2/3 at 5.86 Å. The spins form alternating (110) layers, 4.3 Å apart.", "This is the lowest state found from 21 collinear starts. The list's distances and energies, per Mn, are from rougher runs with fewer k-points, on the structure relaxed from parallel spins. With the two compared states relaxed and with the full k-points, this state lies 54 meV per Mn below parallel spins. The list leaves out further states, from +8.6 up."]}}